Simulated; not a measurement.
{"material": "Pd₂Ga on AlGaSb₂(110)", "family": "metallic compounds on III–V and II–VI semiconductors", "design": {"semiconductor": "AlGaSb2", "face": "(110)", "contact": "Pd2Ga"}, "name": "Pd₂Ga on AlGaSb₂(110)", "semiconductor": "AlGaSb2", "semiconductor_face": "(110)", "contact": "Pd2Ga", "contact_structure": "relaxed from COD 8102983", "contact_space_group": "Pnma", "spin": "none, so any magnetic order is left out", "terminating_element": null, "segregated_element": null, "method": "Periodic cells of alternating semiconductor and contact, each with two interfaces and its own orientation of the contact, which takes the strain. The learned potential PET-MAD chose each cell's endings and arrangement. Our DFT code then relaxed all but the semiconductor's middle in r²SCAN (PAW, 480 eV). A barrier joins r²SCAN's Fermi level to the bulk's HSE06 band edges through the electrostatic potential in that middle, with spin–orbit coupling in the valence edge. It and the interface energy are means of the cell's two interfaces. The interface energy is against the bulk semiconductor and the strained contact, whose strain energy is the learned potential's, at the chemical potentials given, which are in the middle of any range that is left free, and against the pure element for any added atoms. That with no reservoir has each cell at the potentials that favour it least, of those that the two crystals allow with the difference between the two mixed elements held as given. A relaxation has settled once its forces are under 0.12 eV/Å and the next step promises under 0.03 eV, or once they are under 0.35 eV/Å and two steps have gained under 0.03 eV.", "check_against_measurements": {"summary": "This method failed its comparison with measurements on such contacts. Against 47 published barriers of cleanly laid contacts on III–V crystals, nearly all pure metals and two on an antimony-covered face, it was 0.30 eV off (root mean square), and 0.19 eV too low on average. The difference between two contacts on one crystal was 0.22 eV off, which is worse than the 0.17 eV of predicting none, though the difference between two semiconductors under one metal did beat that. These compounds, the ordered alloys and interface energies are unchecked. So these values are this method's, and aren't known to be a real contact's.", "properties": {}}, "notes": ["every interface is clean and at 0 K; the search lets the outer 3 to 4 Å of each crystal mix, which for a reactive metal can take up most or all of the contact, as that may be only 11 Å thick", "the search is short and can miss the lowest arrangement, and the barriers have no image lowering or band bending", "the k-mesh is shifted to leave out the zone's centre, so states at a band's very edge aren't sampled; a negative barrier means that the Fermi level lies in the band, and its size is rough", "VASP supplied the band edges' small steps from the k-mesh to the true extrema, and the spin–orbit shift", "the two mixed elements' chemical potentials differ as the energies of formation of AlSb and GaSb do, or as nearly as the contact allows", "AlGaSb₂ is an ordered crystal, which stands for the alloy with equal parts", "a parent compound's calculated gap is 0.2 to 0.4 eV too narrow, so this crystal's is probably narrower than the real alloy's"], "caution": "Some of these results are doubtful; see the notes after them.", "electron_barrier_eV": 0.46, "hole_barrier_eV": 0.38, "hse06_band_gap_eV": 0.85, "interface_energy_J_per_m2": 0.48, "interface_energy_with_no_reservoir_J_per_m2": 0.53, "values_are": "means over the cells", "cells_without_a_result": 0, "barrier_standard_error_eV": 0.1, "barrier_standard_error_is": "from the 0.14 eV by which such a contact's cells usually scatter", "chemical_potentials_against_the_elements_eV": {"Al": -0.3, "Ga": -0.23, "Sb": -0.23, "Pd": -0.86}, "cells": [{"contact_face": "(010)", "contact_strains_percent": [-3.3, -3.8], "area_angstrom2": 80.4, "formula": "Al21Ga46Pd55Sb39", "electron_barrier_eV": 0.43, "hole_barrier_eV": 0.42, "interface_energy_J_per_m2": 0.66, "k_mesh": [4, 4, 1], "largest_force_eV_per_angstrom": 0.072, "relaxation_settled": true, "thickest_mixed_layer_angstrom": 1.9, "contact_atoms": 83, "contact_atoms_over_3.6_angstrom_from_the_semiconductors": 52, "structure_from_the_learned_potential": {"lattice_angstrom": [[4.358, 6.152, 0.0], [-8.716, 6.152, 0.0], [1.817, -4.35, 42.862]], "species": ["Pd", "Pd", "Pd", "Ga", "Pd", "Pd", "Pd", "Ga", "Ga", "Pd", "Pd", "Ga", "Pd", "Ga", "Ga", "Ga", "Pd", "Ga", "Pd", "Pd", "Pd", "Pd", "Pd", "Al", "Al", "Al", "Sb", "Sb", "Sb", "Sb", "Sb", "Sb", "Ga", "Ga", "Ga", "Al", "Sb", "Al", "Al", "Sb", "Sb", "Sb", "Sb", "Sb", "Ga", "Ga", "Ga", "Sb", "Al", "Sb", "Al", "Sb", "Al", "Ga", "Sb", "Ga", "Sb", "Ga", "Sb", "Sb", "Al", "Sb", "Al", "Sb", "Al", "Ga", "Sb", "Ga", "Sb", "Ga", "Sb", "Sb", "Al", "Sb", "Al", "Sb", "Al", "Ga", "Sb", "Ga", "Sb", "Ga", "Sb", "Sb", "Sb", "Al", "Sb", "Al", "Al", "Ga", "Ga", "Sb", "Ga", "Sb", "Sb", "Sb", "Sb", "Sb", "Al", "Pd", "Pd", "Al", "Pd", "Pd", "Pd", "Pd", "Al", "Ga", "Pd", "Ga", "Ga", "Ga", "Pd", "Pd", "Ga", "Pd", "Pd", "Pd", "Pd", "Pd", "Pd", "Pd", "Ga", "Ga", "Ga", "Pd", "Pd", "Pd", "Pd", "Ga", "Ga", "Pd", "Pd", "Ga", "Ga", "Pd", "Pd", "Ga", "Ga", "Pd", "Pd", "Ga", "Ga", "Pd", "Pd", "Pd", "Pd", "Pd", "Pd", "Pd", "Pd", "Pd", "Pd", "Ga", "Ga", "Pd", "Pd", "Ga", "Ga", "Pd", "Pd"], "cartesian_positions_angstrom": [[-1.482, 5.416, -18.421], [-0.06, 1.697, -18.426], [-2.516, 2.823, -18.354], [-4.513, 10.708, -18.376], [2.098, 6.072, -18.324], [-2.066, 9.273, -18.329], [-6.784, 6.006, -18.328], [-0.217, 7.558, -18.254], [-3.655, 7.356, -18.236], [-5.866, 8.648, -18.225], [-4.277, 4.909, -18.197], [0.649, 4.088, -18.185], [4.175, 6.04, -16.34], [-7.301, 7.871, -16.321], [-6.272, 4.653, -16.276], [-2.674, 5.227, -16.215], [-0.888, 3.219, -16.167], [2.018, 7.255, -16.123], [-3.837, 9.271, -16.136], [0.143, 9.053, -16.057], [-4.872, 6.724, -15.984], [-0.344, 6.265, -15.956], [1.952, 4.226, -15.809], [-2.012, 7.918, -15.11], [-5.638, 8.526, -14.409], [-2.406, 3.086, -14.173], [-4.518, 10.93, -14.118], [-4.583, 4.827, -14.042], [0.037, 4.539, -14.009], [-2.167, 7.759, -12.246], [2.11, 7.696, -11.994], [-6.496, 7.757, -11.996], [0.014, 0.105, -11.907], [-0.074, 6.172, -11.859], [-4.31, 6.255, -11.746], [-2.172, 9.222, -9.952], [-4.331, 10.792, -9.802], [2.193, 3.138, -9.815], [-2.173, 3.054, -9.788], [-0.017, 4.611, -9.735], [-4.342, 4.58, -9.728], [-2.187, 7.73, -7.697], [-6.524, 7.715, -7.65], [2.184, 7.673, -7.62], [-8.693, 6.164, -7.608], [-4.353, 6.173, -7.595], [-0.022, 6.178, -7.592], [-4.358, 4.62, -5.448], [-2.179, 9.228, -5.448], [-4.358, 10.772, -5.448], [2.179, 3.076, -5.448], [0.0, 4.62, -5.448], [-2.179, 3.076, -5.448], [-4.358, 6.152, -3.269], [-2.179, 7.684, -3.269], [4.358, 6.152, -3.269], [-6.537, 7.684, -3.269], [0.0, 6.152, -3.269], [2.179, 7.684, -3.269], [-4.358, 4.62, -1.09], [-2.179, 9.228, -1.09], [-4.358, 10.772, -1.09], [2.179, 3.076, -1.09], [0.0, 4.62, -1.09], [-2.179, 3.076, -1.09], [-4.358, 6.152, 1.09], [-2.179, 7.684, 1.09], [4.358, 6.152, 1.09], [-6.537, 7.684, 1.09], [0.0, 6.152, 1.09], [2.179, 7.684, 1.09], [-4.358, 4.62, 3.269], [-2.179, 9.228, 3.269], [-4.358, 10.772, 3.269], [2.179, 3.076, 3.269], [0.0, 4.62, 3.269], [-2.179, 3.076, 3.269], [-4.358, 6.152, 5.448], [-2.179, 7.684, 5.448], [4.358, 6.152, 5.448], [-6.537, 7.684, 5.448], [0.0, 6.152, 5.448], [2.179, 7.684, 5.448], [0.026, 4.565, 7.576], [-4.369, 4.613, 7.595], [-2.183, 3.098, 7.594], [-4.375, 10.738, 7.631], [-2.187, 9.243, 7.624], [-6.546, 9.139, 7.715], [-0.008, 6.217, 9.631], [-4.433, 6.225, 9.685], [2.215, 7.664, 9.722], [-8.632, 6.199, 9.748], [-2.194, 7.707, 9.837], [-6.484, 7.857, 10.103], [-4.281, 4.56, 11.819], [-5.004, 10.535, 11.839], [0.085, 4.621, 11.864], [-2.054, 2.826, 12.019], [-0.747, 8.072, 12.077], [-7.947, 6.837, 12.244], [-2.979, 7.278, 12.728], [-2.198, 5.067, 13.573], [-4.111, 9.096, 13.793], [1.881, 4.562, 13.84], [-0.272, 2.818, 13.89], [-6.463, 8.066, 13.924], [3.123, 6.7, 13.909], [-4.929, 6.046, 13.955], [-0.091, 6.433, 13.985], [-1.273, 9.426, 14.107], [-3.184, 11.447, 14.141], [-3.171, 2.362, 14.101], [-0.42, 4.909, 15.941], [-2.804, 6.389, 15.871], [0.386, 1.112, 16.018], [-5.016, 10.848, 16.019], [-4.078, 4.244, 16.071], [-4.794, 7.96, 16.129], [-2.582, 9.732, 16.172], [-0.707, 7.757, 16.137], [1.79, 6.594, 16.119], [-1.83, 2.901, 16.113], [1.58, 3.336, 16.161], [-6.148, 5.953, 16.3], [-0.341, 2.964, 18.163], [-4.712, 5.975, 18.316], [-3.147, 2.286, 18.216], [-7.601, 5.39, 18.275], [3.337, 6.68, 18.157], [-1.005, 9.68, 18.209], [-2.236, 4.913, 18.139], [-6.602, 7.976, 18.278], [-0.14, 6.299, 18.157], [-4.526, 9.425, 18.196], [1.824, 4.692, 18.264], [-2.606, 7.733, 18.182], [-1.834, 2.911, 20.32], [-6.236, 6.045, 20.356], [0.245, 1.146, 20.318], [-4.033, 4.166, 20.342], [1.61, 3.246, 20.355], [-2.717, 6.277, 20.287], [1.833, 6.632, 20.318], [-2.493, 9.736, 20.315], [-0.333, 4.892, 20.308], [-4.633, 7.971, 20.326], [-5.013, 10.808, 20.386], [-0.644, 7.732, 20.264], [-0.37, 2.921, 22.456], [-4.721, 5.988, 22.441], [-3.137, 2.283, 22.458], [-7.517, 5.359, 22.429], [3.31, 6.614, 22.425], [-0.98, 9.708, 22.459], [-2.222, 4.898, 22.438], [-6.592, 7.974, 22.393], [-0.155, 6.365, 22.408], [-4.505, 9.387, 22.454], [1.745, 4.694, 22.467], [-2.545, 7.744, 22.363]]}, "structure_relaxed_in_r2scan": {"lattice_angstrom": [[4.358, 6.152, 0.0], [-8.716, 6.152, 0.0], [1.812, -4.331, 42.87]], "species": ["Pd", "Pd", "Pd", "Ga", "Pd", "Pd", "Pd", "Ga", "Ga", "Pd", "Pd", "Ga", "Pd", "Ga", "Ga", "Ga", "Pd", "Ga", "Pd", "Pd", "Pd", "Pd", "Pd", "Al", "Al", "Al", "Sb", "Sb", "Sb", "Sb", "Sb", "Sb", "Ga", "Ga", "Ga", "Al", "Sb", "Al", "Al", "Sb", "Sb", "Sb", "Sb", "Sb", "Ga", "Ga", "Ga", "Sb", "Al", "Sb", "Al", "Sb", "Al", "Ga", "Sb", "Ga", "Sb", "Ga", "Sb", "Sb", "Al", "Sb", "Al", "Sb", "Al", "Ga", "Sb", "Ga", "Sb", "Ga", "Sb", "Sb", "Al", "Sb", "Al", "Sb", "Al", "Ga", "Sb", "Ga", "Sb", "Ga", "Sb", "Sb", "Sb", "Al", "Sb", "Al", "Al", "Ga", "Ga", "Sb", "Ga", "Sb", "Sb", "Sb", "Sb", "Sb", "Al", "Pd", "Pd", "Al", "Pd", "Pd", "Pd", "Pd", "Al", "Ga", "Pd", "Ga", "Ga", "Ga", "Pd", "Pd", "Ga", "Pd", "Pd", "Pd", "Pd", "Pd", "Pd", "Pd", "Ga", "Ga", "Ga", "Pd", "Pd", "Pd", "Pd", "Ga", "Ga", "Pd", "Pd", "Ga", "Ga", "Pd", "Pd", "Ga", "Ga", "Pd", "Pd", "Ga", "Ga", "Pd", "Pd", "Pd", "Pd", "Pd", "Pd", "Pd", "Pd", "Pd", "Pd", "Ga", "Ga", "Pd", "Pd", "Ga", "Ga", "Pd", "Pd"], "cartesian_positions_angstrom": [[-1.456, 5.376, -18.417], [-0.04, 1.719, -18.423], [-2.533, 2.797, -18.33], [-4.561, 10.744, -18.359], [2.082, 6.074, -18.318], [-2.057, 9.251, -18.279], [-6.798, 5.966, -18.297], [-0.235, 7.538, -18.263], [-3.673, 7.364, -18.255], [-5.845, 8.642, -18.241], [-4.251, 4.935, -18.158], [0.669, 4.085, -18.216], [4.166, 6.077, -16.305], [-7.241, 7.839, -16.335], [-6.259, 4.678, -16.23], [-2.638, 5.198, -16.198], [-0.848, 3.248, -16.16], [2.002, 7.302, -16.146], [-3.882, 9.353, -16.146], [0.04, 9.048, -16.048], [-4.785, 6.76, -15.942], [-0.314, 6.232, -15.947], [1.968, 4.208, -15.873], [-2.1, 7.863, -15.203], [-5.648, 8.544, -14.382], [-2.415, 3.087, -14.206], [-4.573, 10.945, -14.075], [-4.582, 4.828, -14.015], [0.117, 4.46, -13.967], [-2.175, 7.767, -12.266], [2.097, 7.719, -11.999], [-6.491, 7.736, -11.971], [-0.003, 0.135, -11.88], [-0.078, 6.19, -11.892], [-4.294, 6.26, -11.726], [-2.182, 9.205, -9.958], [-4.334, 10.803, -9.796], [2.188, 3.137, -9.808], [-2.177, 3.06, -9.786], [-0.019, 4.626, -9.762], [-4.354, 4.579, -9.723], [-2.188, 7.719, -7.689], [-6.53, 7.708, -7.642], [2.182, 7.667, -7.617], [-8.698, 6.16, -7.61], [-4.356, 6.168, -7.599], [-0.022, 6.166, -7.607], [-4.358, 4.62, -5.448], [-2.179, 9.228, -5.448], [-4.358, 10.772, -5.448], [2.179, 3.076, -5.448], [0.0, 4.62, -5.448], [-2.179, 3.076, -5.448], [-4.358, 6.152, -3.269], [-2.179, 7.684, -3.269], [4.358, 6.152, -3.269], [-6.537, 7.684, -3.269], [0.0, 6.152, -3.269], [2.179, 7.684, -3.269], [-4.358, 4.62, -1.09], [-2.179, 9.228, -1.09], [-4.358, 10.772, -1.09], [2.179, 3.076, -1.09], [0.0, 4.62, -1.09], [-2.179, 3.076, -1.09], [-4.358, 6.152, 1.09], [-2.179, 7.684, 1.09], [4.358, 6.152, 1.09], [-6.537, 7.684, 1.09], [0.0, 6.152, 1.09], [2.179, 7.684, 1.09], [-4.358, 4.62, 3.269], [-2.179, 9.228, 3.269], [-4.358, 10.772, 3.269], [2.179, 3.076, 3.269], [0.0, 4.62, 3.269], [-2.179, 3.076, 3.269], [-4.358, 6.152, 5.448], [-2.179, 7.684, 5.448], [4.358, 6.152, 5.448], [-6.537, 7.684, 5.448], [0.0, 6.152, 5.448], [2.179, 7.684, 5.448], [0.034, 4.57, 7.566], [-4.377, 4.603, 7.576], [-2.185, 3.11, 7.583], [-4.383, 10.742, 7.629], [-2.196, 9.232, 7.636], [-6.546, 9.125, 7.717], [-0.018, 6.223, 9.616], [-4.453, 6.169, 9.692], [2.212, 7.67, 9.703], [-8.63, 6.227, 9.719], [-2.225, 7.662, 9.824], [-6.485, 7.823, 10.083], [-4.24, 4.506, 11.828], [-4.992, 10.552, 11.807], [0.125, 4.628, 11.832], [-1.994, 2.846, 11.988], [-0.787, 7.98, 12.08], [-8.01, 6.844, 12.234], [-3.02, 7.303, 12.781], [-2.123, 5.113, 13.572], [-4.171, 9.108, 13.801], [1.896, 4.51, 13.818], [-0.304, 2.824, 13.909], [-6.467, 7.994, 13.954], [3.126, 6.68, 13.925], [-4.893, 5.995, 13.969], [0.035, 6.409, 14.006], [-1.292, 9.437, 14.087], [-3.208, 11.43, 14.14], [-3.193, 2.426, 14.058], [-0.401, 4.912, 15.96], [-2.776, 6.353, 15.922], [0.408, 1.117, 15.996], [-5.038, 10.831, 16.017], [-4.077, 4.238, 16.107], [-4.718, 7.927, 16.144], [-2.558, 9.774, 16.165], [-0.719, 7.755, 16.106], [1.82, 6.664, 16.103], [-1.861, 2.941, 16.115], [1.585, 3.344, 16.17], [-6.148, 5.987, 16.3], [-0.354, 2.965, 18.15], [-4.725, 5.974, 18.324], [-3.158, 2.292, 18.224], [-7.623, 5.409, 18.263], [3.344, 6.696, 18.165], [-0.997, 9.677, 18.234], [-2.226, 4.935, 18.162], [-6.584, 8.016, 18.26], [-0.14, 6.32, 18.165], [-4.504, 9.424, 18.203], [1.812, 4.74, 18.26], [-2.591, 7.756, 18.194], [-1.841, 2.924, 20.338], [-6.266, 6.079, 20.344], [0.246, 1.18, 20.32], [-4.005, 4.175, 20.35], [1.594, 3.277, 20.35], [-2.749, 6.309, 20.311], [1.835, 6.662, 20.341], [-2.485, 9.77, 20.317], [-0.338, 4.892, 20.321], [-4.638, 7.975, 20.34], [-5.027, 10.811, 20.382], [-0.662, 7.724, 20.289], [-0.4, 2.916, 22.492], [-4.737, 5.993, 22.444], [-3.173, 2.301, 22.484], [-7.53, 5.37, 22.426], [3.32, 6.612, 22.44], [-0.98, 9.725, 22.449], [-2.207, 4.945, 22.477], [-6.601, 8.006, 22.4], [-0.141, 6.362, 22.434], [-4.504, 9.398, 22.461], [1.739, 4.721, 22.49], [-2.546, 7.784, 22.394]]}}, {"contact_face": "(001)", "contact_strains_percent": [-3.7, -7.0], "area_angstrom2": 80.4, "formula": "Al22Ga45Pd48Sb39", "electron_barrier_eV": 0.5, "hole_barrier_eV": 0.35, "interface_energy_J_per_m2": 0.29, "k_mesh": [4, 4, 1], "largest_force_eV_per_angstrom": 0.058, "relaxation_settled": true, "thickest_mixed_layer_angstrom": 2.2, "contact_atoms": 75, "contact_atoms_over_3.6_angstrom_from_the_semiconductors": 39, "structure_from_the_learned_potential": {"lattice_angstrom": [[4.358, 6.152, 0.0], [-8.716, 6.152, 0.0], [0.237, 4.105, 41.738]], "species": ["Pd", "Pd", "Ga", "Ga", "Ga", "Ga", "Pd", "Pd", "Pd", "Pd", "Al", "Pd", "Pd", "Al", "Al", "Ga", "Al", "Ga", "Pd", "Pd", "Pd", "Sb", "Pd", "Sb", "Ga", "Sb", "Sb", "Sb", "Ga", "Ga", "Sb", "Ga", "Al", "Sb", "Al", "Al", "Sb", "Sb", "Sb", "Sb", "Ga", "Ga", "Sb", "Ga", "Sb", "Al", "Sb", "Al", "Sb", "Al", "Ga", "Sb", "Ga", "Sb", "Ga", "Sb", "Sb", "Al", "Sb", "Al", "Sb", "Al", "Ga", "Sb", "Ga", "Sb", "Ga", "Sb", "Sb", "Al", "Sb", "Al", "Sb", "Al", "Ga", "Sb", "Ga", "Sb", "Ga", "Sb", "Sb", "Sb", "Al", "Sb", "Al", "Al", "Ga", "Sb", "Ga", "Ga", "Sb", "Sb", "Sb", "Sb", "Pd", "Sb", "Al", "Pd", "Al", "Ga", "Pd", "Pd", "Pd", "Al", "Pd", "Pd", "Ga", "Pd", "Ga", "Ga", "Ga", "Ga", "Ga", "Ga", "Pd", "Pd", "Pd", "Pd", "Pd", "Pd", "Pd", "Pd", "Ga", "Ga", "Ga", "Ga", "Pd", "Pd", "Pd", "Pd", "Pd", "Pd", "Pd", "Pd", "Ga", "Ga", "Ga", "Ga", "Pd", "Pd", "Pd", "Pd", "Pd", "Pd", "Pd", "Pd", "Ga", "Ga", "Ga", "Ga", "Pd", "Pd", "Pd", "Pd"], "cartesian_positions_angstrom": [[2.269, 5.511, -18.34], [-0.075, 2.166, -18.317], [-4.372, 10.135, -18.192], [-6.665, 6.871, -18.044], [0.099, 6.962, -18.084], [-2.172, 3.786, -18.05], [-2.056, 8.518, -17.729], [-4.497, 5.083, -17.583], [-6.407, 9.204, -17.113], [-4.315, 12.139, -16.581], [-4.285, 7.882, -16.493], [0.008, 4.739, -16.501], [2.081, 7.721, -16.464], [-2.29, 10.666, -16.291], [-0.183, 8.962, -16.049], [-1.693, 6.548, -16.042], [0.224, 2.212, -15.806], [2.21, 5.362, -15.661], [-2.589, 4.239, -15.61], [-6.324, 6.874, -15.503], [-2.448, 8.574, -14.813], [-4.171, 5.896, -14.428], [1.979, 3.273, -14.29], [-4.249, 10.593, -14.165], [-2.253, 2.26, -14.131], [-0.395, 4.332, -13.849], [-2.061, 7.936, -12.178], [-6.582, 7.896, -12.12], [-8.533, 6.075, -11.978], [-0.202, 6.109, -11.809], [2.149, 7.353, -11.807], [-4.302, 6.545, -11.786], [-2.122, 9.294, -9.862], [-4.322, 4.696, -9.86], [2.17, 3.092, -9.82], [-2.228, 3.03, -9.817], [-4.333, 10.748, -9.779], [-0.059, 4.543, -9.701], [-2.163, 7.736, -7.669], [-6.524, 7.698, -7.642], [-4.331, 6.172, -7.626], [-4.348, 12.317, -7.622], [2.158, 7.673, -7.622], [-0.032, 6.163, -7.592], [-4.358, 4.62, -5.448], [-2.179, 9.228, -5.448], [-4.358, 10.772, -5.448], [2.179, 3.076, -5.448], [0.0, 4.62, -5.448], [-2.179, 3.076, -5.448], [-4.358, 6.152, -3.269], [-2.179, 7.684, -3.269], [4.358, 6.152, -3.269], [-6.537, 7.684, -3.269], [0.0, 6.152, -3.269], [2.179, 7.684, -3.269], [-4.358, 4.62, -1.09], [-2.179, 9.228, -1.09], [-4.358, 10.772, -1.09], [2.179, 3.076, -1.09], [0.0, 4.62, -1.09], [-2.179, 3.076, -1.09], [-4.358, 6.152, 1.09], [-2.179, 7.684, 1.09], [4.358, 6.152, 1.09], [-6.537, 7.684, 1.09], [0.0, 6.152, 1.09], [2.179, 7.684, 1.09], [-4.358, 4.62, 3.269], [-2.179, 9.228, 3.269], [-4.358, 10.772, 3.269], [2.179, 3.076, 3.269], [0.0, 4.62, 3.269], [-2.179, 3.076, 3.269], [-4.358, 6.152, 5.448], [-2.179, 7.684, 5.448], [4.358, 6.152, 5.448], [-6.537, 7.684, 5.448], [0.0, 6.152, 5.448], [2.179, 7.684, 5.448], [-4.36, 4.518, 7.547], [-4.381, 10.771, 7.615], [2.163, 3.102, 7.603], [0.006, 4.638, 7.646], [-2.221, 9.21, 7.648], [-2.14, 3.046, 7.656], [-4.348, 6.166, 9.571], [-6.572, 7.655, 9.749], [4.276, 6.188, 9.763], [0.049, 6.211, 9.803], [-2.179, 7.683, 9.844], [-2.186, 1.7, 9.992], [-4.236, 10.618, 11.837], [-4.206, 5.011, 11.999], [0.336, 2.031, 12.036], [-0.053, 4.783, 12.102], [-5.865, 8.316, 12.273], [-2.286, 3.149, 12.281], [-2.722, 8.168, 12.462], [2.467, 7.094, 13.358], [2.12, 4.214, 13.464], [-1.898, 10.314, 13.497], [-2.054, 5.851, 13.486], [0.036, 8.634, 13.619], [-4.561, 6.968, 13.802], [-4.284, 11.95, 14.084], [0.66, 2.174, 14.484], [0.456, 6.317, 14.61], [-1.858, 3.588, 14.794], [-4.117, 9.383, 14.85], [-6.498, 6.244, 15.281], [-1.712, 7.583, 15.357], [-4.226, 4.907, 15.449], [2.498, 5.09, 15.789], [-1.37, 1.372, 16.011], [-2.04, 9.872, 16.271], [0.243, 3.902, 16.226], [-3.953, 7.241, 16.51], [0.496, 8.686, 16.273], [-6.178, 8.655, 16.194], [-1.905, 5.435, 16.578], [-3.924, 11.716, 16.955], [-4.1, 9.356, 17.945], [0.422, 6.318, 17.446], [-6.142, 6.556, 17.985], [-1.835, 3.219, 17.846], [-1.697, 7.808, 18.13], [2.491, 4.607, 18.222], [-4.109, 4.776, 18.073], [0.497, 1.888, 18.174], [-2.276, 10.517, 19.143], [2.143, 7.26, 19.02], [-4.324, 7.368, 19.412], [-0.065, 4.426, 19.131], [-0.21, 9.056, 19.625], [4.241, 5.94, 19.538], [-2.3, 5.853, 19.528], [2.007, 2.835, 19.894], [-4.472, 9.854, 20.701], [-0.12, 6.769, 20.502], [-6.727, 6.614, 20.77], [-2.352, 3.527, 20.46], [-2.298, 8.347, 21.015], [2.079, 5.24, 21.098], [-4.557, 5.097, 20.986], [-0.218, 1.97, 21.035], [-2.307, 10.538, 22.215], [1.935, 7.522, 22.026], [-4.444, 7.452, 22.08], [-0.191, 4.401, 21.739], [-0.058, 8.936, 22.417], [-4.323, 11.876, 22.714], [-2.264, 5.902, 22.189], [-6.469, 8.87, 22.458]]}, "structure_relaxed_in_r2scan": {"lattice_angstrom": [[4.358, 6.152, 0.0], [-8.716, 6.152, 0.0], [0.25, 4.108, 41.794]], "species": ["Pd", "Pd", "Ga", "Ga", "Ga", "Ga", "Pd", "Pd", "Pd", "Pd", "Al", "Pd", "Pd", "Al", "Al", "Ga", "Al", "Ga", "Pd", "Pd", "Pd", "Sb", "Pd", "Sb", "Ga", "Sb", "Sb", "Sb", "Ga", "Ga", "Sb", "Ga", "Al", "Sb", "Al", "Al", "Sb", "Sb", "Sb", "Sb", "Ga", "Ga", "Sb", "Ga", "Sb", "Al", "Sb", "Al", "Sb", "Al", "Ga", "Sb", "Ga", "Sb", "Ga", "Sb", "Sb", "Al", "Sb", "Al", "Sb", "Al", "Ga", "Sb", "Ga", "Sb", "Ga", "Sb", "Sb", "Al", "Sb", "Al", "Sb", "Al", "Ga", "Sb", "Ga", "Sb", "Ga", "Sb", "Sb", "Sb", "Al", "Sb", "Al", "Al", "Ga", "Sb", "Ga", "Ga", "Sb", "Sb", "Sb", "Sb", "Pd", "Sb", "Al", "Pd", "Al", "Ga", "Pd", "Pd", "Pd", "Al", "Pd", "Pd", "Ga", "Pd", "Ga", "Ga", "Ga", "Ga", "Ga", "Ga", "Pd", "Pd", "Pd", "Pd", "Pd", "Pd", "Pd", "Pd", "Ga", "Ga", "Ga", "Ga", "Pd", "Pd", "Pd", "Pd", "Pd", "Pd", "Pd", "Pd", "Ga", "Ga", "Ga", "Ga", "Pd", "Pd", "Pd", "Pd", "Pd", "Pd", "Pd", "Pd", "Ga", "Ga", "Ga", "Ga", "Pd", "Pd", "Pd", "Pd"], "cartesian_positions_angstrom": [[2.283, 5.532, -18.38], [-0.086, 2.13, -18.356], [-4.332, 10.128, -18.181], [-6.649, 6.846, -18.034], [0.116, 6.96, -18.092], [-2.159, 3.762, -18.051], [-2.039, 8.541, -17.7], [-4.537, 5.003, -17.607], [-6.406, 9.209, -17.154], [-4.318, 12.146, -16.583], [-4.287, 7.893, -16.489], [0.032, 4.728, -16.467], [2.08, 7.719, -16.452], [-2.289, 10.68, -16.23], [-0.18, 8.962, -16.0], [-1.654, 6.561, -15.991], [0.217, 2.208, -15.819], [2.234, 5.35, -15.659], [-2.608, 4.28, -15.644], [-6.334, 6.886, -15.483], [-2.477, 8.56, -14.769], [-4.163, 5.946, -14.428], [1.934, 3.287, -14.271], [-4.245, 10.627, -14.16], [-2.258, 2.299, -14.146], [-0.447, 4.363, -13.853], [-2.071, 7.929, -12.142], [-6.575, 7.88, -12.115], [-8.522, 6.074, -11.98], [-0.179, 6.118, -11.81], [2.169, 7.367, -11.827], [-4.306, 6.515, -11.778], [-2.132, 9.289, -9.839], [-4.324, 4.683, -9.836], [2.164, 3.091, -9.83], [-2.228, 3.014, -9.809], [-4.34, 10.756, -9.775], [-0.063, 4.549, -9.709], [-2.164, 7.72, -7.659], [-6.527, 7.691, -7.643], [-4.335, 6.167, -7.623], [-4.348, 12.308, -7.622], [2.159, 7.658, -7.613], [-0.031, 6.152, -7.596], [-4.358, 4.62, -5.448], [-2.179, 9.228, -5.448], [-4.358, 10.772, -5.448], [2.179, 3.076, -5.448], [0.0, 4.62, -5.448], [-2.179, 3.076, -5.448], [-4.358, 6.152, -3.269], [-2.179, 7.684, -3.269], [4.358, 6.152, -3.269], [-6.537, 7.684, -3.269], [0.0, 6.152, -3.269], [2.179, 7.684, -3.269], [-4.358, 4.62, -1.09], [-2.179, 9.228, -1.09], [-4.358, 10.772, -1.09], [2.179, 3.076, -1.09], [0.0, 4.62, -1.09], [-2.179, 3.076, -1.09], [-4.358, 6.152, 1.09], [-2.179, 7.684, 1.09], [4.358, 6.152, 1.09], [-6.537, 7.684, 1.09], [0.0, 6.152, 1.09], [2.179, 7.684, 1.09], [-4.358, 4.62, 3.269], [-2.179, 9.228, 3.269], [-4.358, 10.772, 3.269], [2.179, 3.076, 3.269], [0.0, 4.62, 3.269], [-2.179, 3.076, 3.269], [-4.358, 6.152, 5.448], [-2.179, 7.684, 5.448], [4.358, 6.152, 5.448], [-6.537, 7.684, 5.448], [0.0, 6.152, 5.448], [2.179, 7.684, 5.448], [-4.358, 4.521, 7.54], [-4.377, 10.769, 7.603], [2.165, 3.094, 7.611], [0.016, 4.65, 7.638], [-2.218, 9.199, 7.662], [-2.128, 3.063, 7.646], [-4.357, 6.139, 9.578], [-6.571, 7.629, 9.738], [4.267, 6.18, 9.754], [0.056, 6.192, 9.809], [-2.184, 7.652, 9.86], [-2.186, 1.682, 9.951], [-4.259, 10.604, 11.805], [-4.204, 4.993, 11.996], [0.359, 2.049, 12.02], [-0.02, 4.779, 12.093], [-5.838, 8.356, 12.246], [-2.278, 3.146, 12.227], [-2.764, 8.194, 12.475], [2.501, 7.121, 13.338], [2.154, 4.221, 13.48], [-1.893, 10.343, 13.469], [-2.041, 5.851, 13.443], [0.059, 8.666, 13.616], [-4.58, 6.963, 13.813], [-4.272, 11.958, 14.062], [0.697, 2.158, 14.451], [0.478, 6.337, 14.55], [-1.855, 3.606, 14.757], [-4.141, 9.383, 14.776], [-6.524, 6.206, 15.301], [-1.67, 7.546, 15.328], [-4.236, 4.935, 15.497], [2.51, 5.101, 15.799], [-1.339, 1.402, 15.955], [-2.072, 9.829, 16.235], [0.256, 3.889, 16.174], [-3.88, 7.29, 16.513], [0.489, 8.705, 16.262], [-6.16, 8.629, 16.163], [-1.908, 5.411, 16.563], [-3.926, 11.707, 16.982], [-4.09, 9.341, 17.97], [0.45, 6.307, 17.359], [-6.102, 6.562, 17.959], [-1.816, 3.2, 17.826], [-1.671, 7.8, 18.158], [2.493, 4.569, 18.226], [-4.101, 4.795, 18.103], [0.508, 1.899, 18.187], [-2.282, 10.546, 19.132], [2.125, 7.241, 18.972], [-4.331, 7.351, 19.451], [-0.085, 4.467, 19.092], [-0.25, 9.088, 19.654], [4.212, 5.964, 19.528], [-2.308, 5.862, 19.538], [1.931, 2.878, 19.953], [-4.491, 9.882, 20.678], [-0.117, 6.799, 20.501], [-6.753, 6.614, 20.782], [-2.371, 3.514, 20.445], [-2.314, 8.391, 21.046], [2.084, 5.285, 21.171], [-4.579, 5.087, 21.03], [-0.256, 1.949, 21.103], [-2.305, 10.55, 22.27], [1.89, 7.555, 22.084], [-4.464, 7.463, 22.079], [-0.22, 4.426, 21.696], [-0.075, 8.944, 22.482], [-4.296, 11.865, 22.779], [-2.273, 5.921, 22.185], [-6.459, 8.878, 22.472]]}}], "notes_on_the_results": {"notes": ["in all of its cells the two crystals have mixed, so the interface isn't abrupt: the barrier there is that of the mixed layer found, and not of the contact's own crystal and face, and the interface energy includes the heat of that reaction, as far as this thin cell and short search let it go", "the search could add or remove atoms at the chemical potentials given, as if from a reservoir, and the interface energy includes what that gained; had the two crystals been their only source, with pure elements left over or the alloy's proportions shifted, the same cells would give 0.53 J/m², or less if those elements reacted in turn"]}, "run_times": ["structure search with the learned potential PET-MAD, 2 runs (154 to 161 atoms): 953 to 1,469 s each on 16 vCPUs (AMD EPYC).", "r²SCAN relaxation in our DFT code, 2 runs (154 to 161 atoms): 223 to 281 s each on 16 vCPUs (AMD EPYC, Intel Xeon).", "r²SCAN single point in our DFT code (161 atoms): 720 s on 60 vCPUs (Intel Xeon).", "r²SCAN single point in our DFT code (154 atoms): 168 s on 60 vCPUs (AMD EPYC)."]}